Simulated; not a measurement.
{"formula": "Ca4Bi2Te", "space_group": "I-42d", "property": "pair of antisites", "of": {"defect": "Bi and Te on each other's sites", "charge": 0}, "method": {"name": "r²SCAN+rVV10 supercell, relaxed in a fixed cell", "program": "dft", "known_error": "It wasn't checked against measurement; in our tests larger cells changed it by up to 0.52 eV, and may change it by more where the two atoms aren't neighbours or leave their sites."}, "notes": ["Two nearby atoms of unlike elements, from among Bi, Ca and Te, were exchanged in a supercell of 70 atoms that repeats every 13.5 Å, and all atoms were relaxed in the fixed cell.", "Only the neutral defect was calculated, though in a crystal with a gap a charged one may cost less.", "The values leave out spin–orbit coupling.", "The remaining notes are on the crystal's structure and ground state.", "Without spin–orbit coupling, the gap in r²SCAN+rVV10 of a compound of Pb, Bi or Po can be far wider than the real one, as it is in PbTe and Bi₂Te₃.", "With spin–orbit coupling a gap in r²SCAN+rVV10 is usually too narrow, so it needn't be nearer the real one than the gap without."], "values": {"energy_to_exchange_two_nearby_atoms_eV": 0.1}, "structure": {"cell": {"a": 9.551, "c": 9.551}, "sites": [["Ca", "16e", 0.0746, 0.1758, 0.3061], ["Bi", "8d", 0.369, 0.25, 0.125], ["Te", "4a", 0, 0, 0]], "relaxed_in": "r²SCAN+rVV10", "starting_structure": "a guess, made by putting other elements into another crystal's structure, and relaxing or resizing it with learned potentials"}, "ground_state": {"method": "r²SCAN+rVV10", "program": "dft", "energy_above_hull_meV_per_atom": 0, "magnetic_order": "none"}, "notes_on_the_results": {"notes": ["The cheapest pair that stays exchanged is Bi–Te (4.48 Å), whose exchange takes 0.10 eV.", "The mean distance to the atoms that were nearest to each site goes from 3.30 to 3.35 Å with Te on Bi's site (8 Ca, which end at 3.20 to 3.55 Å) and from 3.33 to 3.29 Å with Bi on Te's site (8 Ca, which end at 3.17 to 3.42 Å).", "The crystal's gap in r²SCAN+rVV10 is 1.45 eV, and the swap leaves no level deep in it, and no free electrons or holes.", "A learned potential (PET-OMat) gave DFT its first guesses, and found no other low minimum by pushing the atoms around this pair, leaving aside any in which it goes back. Also relaxed: Bi–Te (4.42 Å), at the same energy. Bi–Ca (3.38 Å) and Ca–Te (3.45 Å) don't count, since on relaxing one of the two atoms goes back to its own site. Further pairs were relaxed only with that potential, which puts Ca–Te (3.22 Å), Bi–Ca (3.17 Å), Bi–Ca (3.20 Å) and Bi–Ca (3.44 Å) higher, though it can misrank them."]}, "run_times": {"this_property": ["The learned potential PET-OMat, relaxations of a supercell with an antisite pair (70 atoms, 8 defect positions): 61 s on 16 vCPUs (Intel Xeon).", "r²SCAN+rVV10 relaxation in a fixed cell, 5 runs (70 atoms, 4 k-points): from 56 s (4 steps) to 3.7 min (25 steps) on 16 vCPUs, summing to 12 min.", "r²SCAN+rVV10 single point, 10 runs (70 atoms): from 65 s (8 k-points) to 2.3 min (4 k-points, spin-polarised) on 16 vCPUs (Intel Xeon), summing to 16 min.", "r²SCAN+rVV10 single point, 2 runs (14 atoms): 23 s (20 k-points) and 35 s (40 k-points) on 4 vCPUs (Intel Xeon).", "Together these used 8.0 vCPU-hours.", "Its runs, timed or not, include those on the perfect crystal."]}}